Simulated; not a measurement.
{"formula": "YIn7", "space_group": "Fm-3m", "property": "relaxed structure and formation energy", "method": {"name": "r²SCAN", "program": "dft", "known_error": "On alloys and other crystals with few anions or none in our tests, it missed measured formation enthalpies by 0.05 eV per atom and volumes by 1.5% on average. Its competing phases and elements may have used one too. Put on one zero, their energies agreed within 0.13 meV per atom in nine of ten, but about one magnetic run in fifty ended in another state."}, "notes": ["A learned potential took the relaxation's first steps, and DFT finished it. No distortion of lower symmetry was looked for, except any that an order of spins or orbitals brings, so the crystal may be unstable against one.", "The hull is built from a list of measured and predicted phases of these elements, in the same method. Most of those were relaxed by a learned potential and then loosely by DFT, which in a few left the potential's cell as it was.", "In our tests the cohesive energies of 22 transition metals missed by 0.4 eV per atom on average, and a compound carries its elements' errors in proportion.", "The states at the Fermi level are averaged over about 0.1 eV.", "A label such as In1 counts that element's sites, in the structure's order.", "The formation energy is relative to hcp Y (ferromagnetic in r²SCAN, unlike the real metal; the moments lower that metal by about 40 meV per Y atom) and tetragonal In.", "Our list of phases has no other structure of this formula, so none was compared."], "values": {"formation_energy_eV_per_atom": -0.221, "energy_above_hull_meV_per_atom": 52, "cohesive_energy_eV_per_atom": 2.84, "band_gap_eV": 0.0, "states_at_fermi_level_per_eV_per_atom": 0.45, "unenhanced_sommerfeld_coefficient_mJ_per_K2_per_mol_of_atoms": 1.06, "density_g_per_cm3": 7.21, "volume_Å3_per_atom": 25.71, "magnetic_order": "none", "dimensions_of_bonding": 3, "is_polar": false, "nearest_neighbours_Å": {"In–In": 3.31, "Y–In": 3.31}, "neighbours": {"Y": "12 In at 3.31 Å [cuboctahedron]", "In1": "12 In at 3.31 Å [cuboctahedron]", "In2": "2 Y at 3.31 Å and 10 In at 3.31 Å [cuboctahedron]"}, "lowest_mixture_of_other_formulas": [{"formula": "YIn3", "space_group": "Pm-3m", "share_of_atoms": 0.5, "formation_energy_eV_per_atom": -0.528, "structure_is_from": "the Materials Project"}, {"formula": "In", "space_group": "Cmce", "share_of_atoms": 0.5, "formation_energy_eV_per_atom": -0.019, "lies_below_the_elements_reference": true, "structure_is_by_analogy": true}], "energy_above_that_mixture_meV_per_atom": 52}, "structure": {"cell": {"a": 9.37}, "sites": [["Y", "4a", 0, 0, 0], ["In", "4b", 0.5, 0.5, 0.5], ["In", "24d", 0, 0.25, 0.25]], "relaxed_in": "r²SCAN", "before_relaxation": {"source": "a calculated one from the Alexandria database", "space_group": "Fm-3m", "cell": {"a": 9.441}, "sites": [["Y", "4a", 0, 0, 0], ["In", "4b", 0.5, 0.5, 0.5], ["In", "24d", 0, 0.25, 0.25]]}}, "notes_on_the_results": {"notes": ["The relaxed crystal is itself among the listed phases, one from Alexandria.", "No moments survive from a start with parallel spins."]}, "run_times": {"relaxation_and_ground_state": ["The learned potential PET-MAD, first guess at the structure, which DFT may not use (8 atoms): 29 s on 4 vCPUs (Intel Xeon).", "r²SCAN single point, 3 runs (8 atoms): from 6 s (6×6×6 k-mesh, light settings) to 13 s (6×6×6 k-mesh, spin-polarised, light settings) on 4 vCPUs (AMD EPYC), summing to 28 s.", "r²SCAN relaxation, 3 runs (8 atoms): from 11 s (6×6×6 k-mesh, 4 steps) to 16 s (432 k-points, 5 steps) on 4 vCPUs (AMD EPYC), summing to 40 s.", "r²SCAN single point with band energies (8 atoms, 6×6×6 k-mesh, bands at 45 k-points): 15 s on 4 vCPUs (AMD EPYC).", "Together these used 7.5 vCPU-minutes."]}}